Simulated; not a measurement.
{"formula": "Ac2(CN2)Se2", "space_group": "C2/m", "property": "effective masses", "method": {"name": "r²SCAN without spin–orbit coupling or phonons, as the bare bands' conductivity masses, averaged over each edge's carriers at 300 K", "program": "The DFT code and BoltzTraP2 26.3.1", "known_error": "In our tests against HSE06 with spin–orbit coupling, r²SCAN's mean masses were 8% off for the electrons of 12 semiconductors and 13% off for the holes of nine, which were mostly too light."}, "notes": ["A carrier's mass is the harmonic mean over directions.", "The distance to the next band is the least at one k-point, among the states within 0.1 eV of the edge.", "Spin–orbit coupling on its heavy atoms can change the masses markedly.", "Coordinates of k are in the reciprocal axes of the conventional cell.", "The remaining notes are on the crystal's structure and ground state.", "The gap in r²SCAN is typically 20 to 30% too narrow, by our tests."], "values": {"electron_mass_mₑ": 1.3, "electron_masses_by_direction_mₑ": {"along b": 1.0, "at 18° from the normal to the bc plane": 1.2, "at 18° from c": 2.2}, "electron_density_of_states_mass_mₑ": 3.6, "effective_density_of_conduction_states_at_300_K_per_cm3": 1.7e+20, "conduction_bottom_at": "near k = (0.79, 0.25, 0.19)", "distance_to_the_next_conduction_band_eV": 0.58, "hole_mass_mₑ": 1.2, "hole_masses_by_direction_mₑ": {"at 2° from the normal to the bc plane": 0.63, "along b": 1.5, "at 2° from c": 5.2}, "hole_density_of_states_mass_mₑ": 3.3, "effective_density_of_valence_states_at_300_K_per_cm3": 1.5e+20, "valence_top_at": "near k = (0, 0.3, 0.5)", "distance_to_the_next_valence_band_eV": 0.26}, "structure": {"cell": {"a": 9.997, "b": 4.615, "c": 7.244, "beta": 97.08}, "sites": [["Ac", "4i", 0.3223, 0, 0.2384], ["C", "2a", 0, 0, 0], ["N", "4i", 0.1125, 0, 0.9475], ["Se", "4i", 0.3679, 0, 0.6707]], "relaxed_in": "r²SCAN", "starting_structure": "a calculated one from the Alexandria database"}, "ground_state": {"method": "r²SCAN", "program": "dft", "energy_above_hull_meV_per_atom": 0, "magnetic_order": "none"}, "run_times": {"this_property": ["r²SCAN single point with band energies, 2 runs (7 atoms, 64 k-points): 11 s (bands at 2 k-points) and 25 s (bands at 105 k-points) on 4 vCPUs (Intel Xeon).", "r²SCAN single point with band energies, 4 runs (7 atoms, 64 k-points): from 6 s (bands at 293 k-points) to 19 s (bands at 263 k-points) on 16 vCPUs, summing to 47 s.", "BoltzTraP2, band interpolation and Boltzmann transport (7 atoms, 5 bands, 621 irreducible k-points): 9 s on 4 vCPUs (AMD EPYC).", "Together these used 16 vCPU-minutes."]}}